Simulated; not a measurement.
{"material": "GaN with Ti on 18.8% of the cation sites and compensating vacancies on 6.25% of the cation sites, stress-free", "series": ["Wurtzites with 9 Ti on cation sites and 3 cation vacancies, in a cell of 48 formula units, stress-free: the host changes", "GaN with 9 X on cation sites and 3 cation vacancies, in a cell of 48 formula units, stress-free: the element X changes", "GaN with 3n Ti on cation sites and n cation vacancies, in a cell of 48 formula units, stress-free: the number n changes"], "method": "Plane-wave PAW DFT in our DFT code, with static nuclei, in a neutral periodic cell of 48 formula units, Ga36Ti9N48. Structures were searched with the learned potential PET-MAD, which also proposed the steps, and relaxed on r²SCAN+rVV10's forces at the k-point (¼, ¼, ¼). Values in r²SCAN, PBEsol and LDA are each relaxed again in that functional, on its own lattice, and HSE06's are single points on the r²SCAN+rVV10 structures. Energies, gaps and charges are taken on four k-points that include Γ, after a search for lower electronic states, which also tries spin in the main method, and in the others if the gap is narrow. A gap is between the last filled and the first empty level there, a defect's included. The smooth cutoff is centred at 570 eV, or 510 eV in HSE06. The cell's size and c/a are free, and it keeps its hexagonal shape. The cations are in one fixed quasi-random arrangement. Coordinations are Hoppe's effective ones, with their weighted bond lengths. The dopants' and vacancies' sites aren't searched again in the reversed state, so it can differ in energy. Uniform reversal is a climbing elastic band on which the columns of atoms along c are held in step. The atoms are otherwise free. A barrier is its top over the starting state. That top wasn't tested for a second unstable direction, so a lower way may lie beside it. The polarisation is half the charge that a reversal moves along c, by Berry phases. Those phases, and the images' and the reversed state's energies, are at (¼, ¼, ¼). The steepest slope is the field along c at which the band's own path would run downhill throughout. Nothing is relaxed in a field, so it only estimates the intrinsic coercive field. Real films switch by nuclei and moving walls, at lower fields. The free path holds no atoms, and its barrier depends on the cell's size. It was searched with PET-MAD, on which its way between the saddles rests. The other methods have only the saddle that is highest in the main one.", "known_errors": ["The checks against measurements give mean differences, for r²SCAN+rVV10 unless another method is named. Our marks were set beforehand. A value's is in brackets, and changes between compositions or stresses have to be within 50% of their size, with 80% going the right way.", "The polarisation, against the remanent one of AlScN, AlBN, AlYN, AlGdN, GaScN and ZnMgO films: 7% off on 15 values (mark 10%); the changes are 37% off; 6 of 6 go the right way. This met our marks.", "The steepest slope of a uniform reversal's energy against its polarisation, in stress-free cells, against alloy films' coercive fields: 4.0 times as large on 9 values (mark 50%). This missed our marks. In clamped AlScN it's 6 times. Films switch by nuclei and moving walls.", "That slope's relative changes, against those of coercive fields: the changes are 39% off; 12 of 14 go the right way. This met our marks.", "Barriers have no measured values. Other dopants weren't checked, nor the effects of vacancies.", "VASP's r²SCAN+rVV10 differs by 1% on 6 barriers (of 228 meV per formula unit on average).", "In undoped crystals, on 24 barriers (of 409 meV per formula unit on average), the differences from the RPA are 3% for r²SCAN+rVV10, 4% for r²SCAN, 8% for PBEsol, 4% for LDA and 2% for HSE06.", "The free path is searched twice, the second time harder, and the lower sound one is kept. ", "Our DFT code warns that the Berry phases' mesh is coarse, but 2×2×4 k-points changed 7 polarisations by 0.2% at most.", "Another quasi-random arrangement of the dopants changed 12 uniform barriers by 4% on average, and 19 meV per formula unit at most."], "starting_state": {"r²SCAN+rVV10": {"a_A": 3.211, "c_A": 5.145, "c_over_a": 1.603, "mean_u": 0.3815, "least_and_most_buckling_of_a_column_A": [0.26, 0.68], "volume_per_cation_site_A3": 22.97, "by_element": {"Ga": {"coordination": 4.0, "bond_A": 1.943, "bader_charge_e": 1.67}, "Ti": {"coordination": 3.8, "bond_A": 1.912, "bader_charge_e": 2.03}, "N": {"coordination": 3.7, "bond_A": 1.936, "bader_charge_e": -1.64}}}, "gap_eV": {"r²SCAN+rVV10": 2.15, "HSE06": 3.04}}, "uniform_reversal": {"by the layered hexagonal structure": {"motion": "Each buckled layer flattens, and buckles the other way.", "barrier_meV_per_formula_unit": {"r²SCAN+rVV10": 274.5, "r²SCAN": 285.9, "PBEsol": 258.7, "LDA": 262.4, "HSE06": 288.0}, "polarisation_uC_per_cm2": {"r²SCAN+rVV10": 130.4, "r²SCAN": 130.1, "PBEsol": 130.3, "LDA": 132.6}, "steepest_slope_as_a_field_there_and_back_MV_per_cm": {"r²SCAN+rVV10": [29.0, 18.0], "r²SCAN": [30.6, 18.9], "PBEsol": [27.5, 16.4], "LDA": [27.9, 16.9]}, "reversed_state's_energy_meV_per_formula_unit": {"r²SCAN+rVV10": 25.6, "r²SCAN": 26.5, "PBEsol": 25.6, "LDA": 26.1}, "r²SCAN+rVV10": {"anions'_mean_travel_against_the_cations_A": 1.227, "effective_charge_of_an_anion_over_that_travel_e": -3.05, "images": {"charge_switched_uC_per_cm2": [0.0, 5.5, 14.2, 27.9, 50.5, 83.6, 121.8, 166.8, 202.7, 228.0, 244.0, 254.5, 260.8], "energy_meV_per_formula_unit": [0.0, 13.3, 49.0, 103.5, 174.2, 244.8, 274.3, 236.2, 163.1, 100.1, 59.1, 34.5, 25.6], "largest_force_left_eV_per_A": 0.06}}, "top": {"r²SCAN+rVV10": {"a_A": 3.339, "c_A": 4.545, "c_over_a": 1.361, "mean_u": 0.4946, "least_and_most_buckling_of_a_column_A": [-0.02, 0.04], "volume_per_cation_site_A3": 21.95, "by_element": {"Ga": {"coordination": 3.9, "bond_A": 1.964, "bader_charge_e": 1.71}, "Ti": {"coordination": 4.1, "bond_A": 1.95, "bader_charge_e": 2.07}, "N": {"coordination": 3.7, "bond_A": 1.961, "bader_charge_e": -1.67}}}, "gap_eV": {"r²SCAN+rVV10": 1.98, "HSE06": 2.83}}}}, "lowest_free_path_found": {"search": "PET-MAD relaxed 10 paths, towards 1 reversed state. The one that was kept, by its r²SCAN+rVV10 top, began as the route by the layered hexagonal structure, taken by single columns. It has 23 high summits in PET-MAD, of which r²SCAN+rVV10 refined 2.", "barrier_meV_per_formula_unit": {"r²SCAN+rVV10": 94.0, "r²SCAN": 90.9, "PBEsol": 89.7, "LDA": 95.3, "HSE06": 90.8}, "r²SCAN+rVV10": {"barrier_eV_per_cell": 4.51, "barrier_over_the_lowest_uniform_one": 0.34, "columns_at_the_top": {"under a fifth of the way": 4, "on their way": 1, "over four fifths of the way": 19}}, "top": {"r²SCAN+rVV10": {"a_A": 3.219, "c_A": 5.189, "c_over_a": 1.612, "mean_u": 0.5711, "least_and_most_buckling_of_a_column_A": [-0.72, 0.7], "volume_per_cation_site_A3": 23.27, "by_element": {"Ga": {"coordination": 3.9, "bond_A": 1.939, "bader_charge_e": 1.67}, "Ti": {"coordination": 3.9, "bond_A": 1.918, "bader_charge_e": 2.05}, "N": {"coordination": 3.7, "bond_A": 1.934, "bader_charge_e": -1.64}}}, "gap_eV": {"r²SCAN+rVV10": 1.97, "HSE06": 2.87}}}, "changes": {"from": "GaN, stress-free", "the barrier to uniform reversal by the layered hexagonal structure, in meV per formula unit": {"r²SCAN+rVV10": -215.7, "r²SCAN": -209.5, "PBEsol": -209.4, "LDA": -224.6, "HSE06": -201.7, "methods_agree_on_the_sign": "yes"}, "the barrier on the lowest free path found, in meV per formula unit": {"r²SCAN+rVV10": -32.2, "r²SCAN": -29.1, "PBEsol": -28.8, "LDA": -31.3, "HSE06": -25.6, "methods_agree_on_the_sign": "yes"}, "the polarisation that reverses by the layered hexagonal structure, in μC/cm²": {"r²SCAN+rVV10": -3.8, "r²SCAN": -3.4, "PBEsol": -3.4, "LDA": -4.0, "methods_agree_on_the_sign": "yes"}}, "r²SCAN+rVV10_structure_at_the_top_by_the_layered_hexagonal_structure": {"cell_A": [[10.018, 0.0, 0.0], [0.0, 11.568, 0.0], [0.0, 0.0, 9.09]], "fractional_positions": {"Ga": "0.9962 0.9994 0.9687; 0.1625 0.2472 0.9694; 0.0016 0.1671 0.2201; 0.1722 0.4199 0.1877; 0.9994 0.0003 0.4723; 0.1674 0.2539 0.4727; 0.0011 0.1680 0.7211; 0.1744 0.4209 0.7536; 0.9908 0.4969 0.9645; 0.1608 0.7506 0.9700; 0.9993 0.6653 0.2210; 0.1611 0.9160 0.2205; 0.0098 0.4974 0.4756; 0.1684 0.7476 0.4721; 0.9977 0.6654 0.7192; 0.1674 0.9188 0.7216; 0.5021 0.2514 0.9694; 0.3321 0.1722 0.2216; 0.4977 0.4190 0.2086; 0.5022 0.2518 0.4726; 0.3336 0.1628 0.7207; 0.5081 0.7555 0.9954; 0.4940 0.7598 0.4449; 0.5008 0.9177 0.7199; 0.8327 0.2556 0.9644; 0.6684 0.1701 0.2226; 0.6631 0.9978 0.4456; 0.8359 0.2461 0.4756; 0.6676 0.1612 0.7177; 0.8281 0.4207 0.6941; 0.6667 0.5018 0.9710; 0.8290 0.7454 0.9656; 0.8374 0.9150 0.2230; 0.8363 0.7526 0.4731; 0.6622 0.6638 0.6918; 0.8291 0.9165 0.7169", "Ti": "0.3356 0.9983 0.9960; 0.3355 0.9988 0.4465; 0.5024 0.4198 0.7347; 0.3318 0.6607 0.1943; 0.3354 0.4984 0.4690; 0.3383 0.6692 0.7464; 0.6668 0.9990 0.9968; 0.8339 0.4172 0.2481; 0.6684 0.6592 0.2492", "N": "0.0000 0.0008 0.2157; 0.1664 0.2531 0.2177; 0.0038 0.1646 0.4692; 0.1726 0.4158 0.4674; 0.9988 0.9989 0.7197; 0.1704 0.2512 0.7188; 0.9954 0.1645 0.9664; 0.1526 0.4109 0.9684; 0.0018 0.5001 0.2205; 0.1644 0.7502 0.2140; 0.0022 0.6664 0.4683; 0.1662 0.9147 0.4663; 0.0016 0.4990 0.7141; 0.1662 0.7513 0.7221; 0.9971 0.6647 0.9665; 0.1657 0.9183 0.9700; 0.3238 0.0045 0.2188; 0.5000 0.2519 0.2156; 0.3344 0.1639 0.4664; 0.4862 0.4110 0.4809; 0.3317 0.9989 0.7181; 0.5010 0.2456 0.7204; 0.3336 0.1638 0.9701; 0.5050 0.4133 0.9571; 0.3335 0.5001 0.2347; 0.4993 0.7325 0.2176; 0.3343 0.6717 0.4640; 0.4979 0.9219 0.4777; 0.3351 0.5072 0.7086; 0.4989 0.7502 0.7167; 0.3345 0.6788 0.9708; 0.4998 0.9193 0.9605; 0.6764 0.0041 0.2112; 0.8359 0.2517 0.2187; 0.6670 0.1647 0.4642; 0.8458 0.4111 0.4629; 0.6672 0.9986 0.7227; 0.8317 0.2508 0.7155; 0.6691 0.1651 0.9699; 0.8294 0.4174 0.9715; 0.6673 0.4963 0.2105; 0.8346 0.7486 0.2196; 0.6639 0.6807 0.4612; 0.8335 0.9191 0.4646; 0.6656 0.5020 0.7252; 0.8311 0.7493 0.7133; 0.6654 0.6677 0.9715; 0.8322 0.9126 0.9693"}}, "run_times": ["one route's r²SCAN+rVV10 relaxations and elastic bands in our DFT code, with starts and steps from PET-MAD (93 atoms): 923 s on 8 vCPUs (AMD EPYC).", "a search for paths with PET-MAD, and its r²SCAN+rVV10 saddles in our DFT code, 2 runs (93 atoms): 2,999 to 5,847 s each on 16 vCPUs (AMD EPYC).", "r²SCAN+rVV10 single points in our DFT code, with a search for lower electronic states and Bader charges (93 atoms): 499 s on 16 vCPUs (AMD EPYC).", "the phases, bands and saddle relaxed again in r²SCAN, in our DFT code, with steps from PET-MAD (93 atoms): 717 s on 8 vCPUs (AMD EPYC).", "r²SCAN single points in our DFT code, with a search for lower electronic states (93 atoms): 297 s on 16 vCPUs (AMD EPYC).", "the phases, bands and saddle relaxed again in PBEsol, in our DFT code, with steps from PET-MAD (93 atoms): 480 s on 8 vCPUs (AMD EPYC).", "PBEsol single points in our DFT code, with a search for lower electronic states (93 atoms): 57 s on 16 vCPUs (AMD EPYC).", "the phases, bands and saddle relaxed again in LDA, in our DFT code, with steps from PET-MAD (93 atoms): 522 s on 8 vCPUs (AMD EPYC).", "LDA single points in our DFT code, with a search for lower electronic states (93 atoms): 73 s on 16 vCPUs (AMD EPYC).", "HSE06 single points in our DFT code, with a search for lower electronic states (93 atoms): 52 s on one H200.", "r²SCAN+rVV10 single points in our DFT code, with a search for lower electronic states and Berry phases (93 atoms): 394 s on 16 vCPUs (AMD EPYC).", "r²SCAN single points in our DFT code, with a search for lower electronic states and Berry phases (93 atoms): 507 s on 16 vCPUs (Intel Xeon).", "PBEsol single points in our DFT code, with a search for lower electronic states and Berry phases (93 atoms): 104 s on 16 vCPUs (AMD EPYC).", "LDA single points in our DFT code, with a search for lower electronic states and Berry phases (93 atoms): 92 s on 16 vCPUs (AMD EPYC)."]}